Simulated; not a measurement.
{"formula": "AgMg2GeTe4", "space_group": "I-42m", "property": "plasma frequency and Fermi velocity", "method": {"name": "r²SCAN+rVV10", "program": "The DFT code and BoltzTraP2 26.3.1", "known_error": "In our tests on 28 metals, its plasma frequencies missed the measured ones by 13% in the median and were mostly too high, most of all in the magnets Fe and FeSn, at 1.7 and 2.6 times the measured."}, "notes": ["BoltzTraP2 interpolated the bands from 84 irreducible k-points. The sums over the Fermi surface are at 300 K, without spin–orbit coupling. The plasma frequency is Drude's, unscreened. All electrons are taken to have one mean free path λ, which isn't calculated. Correlations that make electrons heavier are left out."], "structure": {"cell": {"a": 6.487, "c": 12.469}, "sites": [["Ag", "2a", 0, 0, 0], ["Mg", "4d", 0, 0.5, 0.25], ["Ge", "2b", 0, 0, 0.5], ["Te", "8i", 0.2482, 0.2482, 0.3765]], "relaxed_in": "r²SCAN+rVV10", "starting_structure": "a calculated one from the Alexandria database"}, "values": {"plasma_frequency_eV": 1.67, "rms_fermi_velocity_1e5_m_per_s": 2.59, "resistivity_times_mean_free_path_1e-16_ohm_m2": 48.1, "lowest_plasma_frequency_eV": 1.18, "highest_plasma_frequency_eV": 1.86, "resistivity_times_mean_free_path_along_best_axis_1e-16_ohm_m2": 40.0, "resistivity_times_mean_free_path_along_worst_axis_1e-16_ohm_m2": 80.3}, "ground_state": {"method": "r²SCAN+rVV10", "program": "dft", "energy_above_hull_meV_per_atom": 96, "magnetic_order": "none"}, "notes_on_the_results": {"notes": ["The plasma frequency is 1.86 eV in the ab plane and 1.18 along c, with a root mean square of 1.67. On their own k-mesh, these sums have 0.52 states per eV and atom at the Fermi level.", "The resistivity times λ is 40.0 × 10⁻¹⁶ Ω m² in the ab plane and 80.3 along c, with a harmonic mean of 48.1."]}, "run_times": {"this_property": ["r²SCAN+rVV10 single point with band energies (8 atoms, 200 k-points, bands at 38 k-points): 21 s on 4 vCPUs (AMD EPYC).", "r²SCAN+rVV10 single point with band energies, 2 runs (8 atoms, 200 k-points): 11 s (bands at 84 k-points) and 32 s (bands at 320 k-points) on 16 vCPUs (AMD EPYC).", "BoltzTraP2, band interpolation and Boltzmann transport, 2 runs (8 atoms, 1 band): 3 s (38 irreducible k-points) and 3 s (84 irreducible k-points) on 4 vCPUs (AMD EPYC).", "Together these used 13 vCPU-minutes."]}}